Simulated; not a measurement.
{"formula": "YTiSi", "space_group": "P4/nmm", "property": "vacancy", "of": {"defect": "Si vacancy", "charge": 0}, "method": {"name": "r²SCAN supercell, relaxed in a fixed cell", "program": "dft", "known_error": "In 25 pure metals the vacancy's energy was 0.3 eV from the measured one on average and up to 1.1 eV off; no alloy or metallic compound was checked, and of magnetic compounds only two oxides, whose O vacancies were 0.3 and 0.9 eV too high."}, "notes": ["It is in a ferromagnetic supercell of 48 atoms that repeats every 11.1 Å.", "In the compound the chemical potential of Si is at most its element's, and wherever it is lower, the vacancy costs less by as much.", "The remaining notes are on the crystal's structure and ground state.", "r²SCAN can give a metal moments that are too large, or that the real one lacks, and can choose the wrong order."], "structure": {"origin_choice": 2, "cell": {"a": 4.021, "c": 7.678}, "sites": [["Y", "2c", 0.25, 0.25, 0.3485], ["Ti", "2a", 0.75, 0.25, 0], ["Si", "2c", 0.25, 0.25, 0.7644]], "relaxed_in": "r²SCAN", "starting_structure": "a calculated one from the Materials Project"}, "values": {"formation_energy_with_its_atom_put_in_its_element_eV": 3.33, "the_same_with_no_atom_moved_eV": 3.38, "element_as": "Si (space group Fd-3m)", "change_of_net_moment_muB": -0.8}, "ground_state": {"method": "r²SCAN", "program": "dft", "energy_above_hull_meV_per_atom": 0, "magnetic_order": "ferromagnetic"}, "notes_on_the_results": {"notes": ["Relaxing moves the nearest atoms: 4 Ti by 0.02 Å outwards; 5 Y by 0.02 Å outwards on average.", "A learned potential (PET-OMat) gave DFT its first guess, and found no other low minimum by pushing the atoms around this vacancy."]}, "run_times": {"this_property": ["The learned potential PET-OMat, relaxations of a supercell with a vacancy (47 atoms, 1 defect position): 23 s on 16 vCPUs (Intel Xeon).", "r²SCAN relaxation in a fixed cell, 2 runs (16 k-points, spin-polarised, 4 steps): 30 s (48 atoms) and 36 s (47 atoms) on 16 vCPUs (AMD EPYC).", "r²SCAN single point, 2 runs (6 atoms, spin-polarised): 10 s (128 k-points) and 40 s (1,152 k-points) on 4 vCPUs (AMD EPYC).", "r²SCAN single point, 2 runs (47 atoms, spin-polarised): 29 s (16 k-points) and 1.9 min (144 k-points) on 16 vCPUs (AMD EPYC).", "Together these used 66 vCPU-minutes.", "Its runs, timed or not, include those on the perfect crystal, but not any shared ones behind its element's energy."]}}